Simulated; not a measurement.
{"material": "Hf0.5Zr0.5O2 with Ga on 6.25% of the cation sites and P on 6.25% of the cation sites, stress-free", "series": ["Hf0.5Zr0.5O2 with 2 Ga on cation sites and 2 X on cation sites, in a cell of 32 formula units, stress-free: the element X changes", "Hf0.5Zr0.5O2 with 2 X on cation sites and 2 P on cation sites, in a cell of 32 formula units, stress-free: the element X changes", "Hf0.5Zr0.5O2 with n Ga on cation sites and n P on cation sites, in a cell of 32 formula units, stress-free: the number n changes", "Fluorite oxides with 2 Ga on cation sites and 2 P on cation sites, in a cell of 32 formula units, stress-free: the host changes"], "method": "Plane-wave PAW DFT in our DFT code, with static nuclei, in a neutral periodic cell of 32 formula units, Hf14Zr14Ga2P2O64. Structures were searched with the learned potential PET-MAD, which also proposed the steps, and relaxed on r²SCAN+rVV10's forces at the k-point (¼, ¼, ¼). Values in r²SCAN, PBEsol and LDA are each relaxed again in that functional, on its own lattice, and HSE06's are single points on the r²SCAN+rVV10 structures. Energies, gaps and charges are taken on four k-points that include Γ, after a search for lower electronic states, which also tries spin in the main method, and in the others if the gap is narrow. A gap is between the last filled and the first empty level there, a defect's included. The smooth cutoff is centred at 570 eV, or 510 eV in HSE06. The cell's edges are free and its angles held, but for the monoclinic phase's own. The polar phase's long axis is a, its polar and spacer layers alternate along b, and its polar axis is c. Space groups are those of the pure oxides. Each phase was tested for a plateau by relaxing its atoms further, towards 0.001 eV/Å, and then its cell if they moved, and any fall of over 0.5 meV per formula unit was kept. The cations are in one fixed quasi-random arrangement. Coordinations are Hoppe's effective ones, with their weighted bond lengths. The search for the tetragonal phase leans against forms in which Hf and Zr lose their eighth bond, and of two searches for a sevenfold phase, one that keeps it whole is preferred to one that half collapses. Two cells' levels are lined up by the mean electrostatic potential at their O atoms. There is no vibrational, surface or interface energy.", "known_errors": ["The checks against measurements give mean differences, for r²SCAN+rVV10 unless another method is named. Our marks were set beforehand. A value's is in brackets, and changes between compositions or stresses have to be within 50% of their size, with 80% going the right way.", "The polar phase's lattice constants, against measured ones of HfO2 with Ce, Y or Zr and of ZrO2: 0.6% off on 16 values (mark 1%). This met our marks.", "The HSE06 gap, against a film of Hf0.5Zr0.5O2: 6% too high on 1 value (mark 10%). This met our marks.", "The tetragonal phase's energy over the monoclinic's at 0 K, against the heats of that change in hot HfO2 and ZrO2: 28% too high on 2 values (mark 30%); the change is 98% off. This missed our marks.", "Whether the dopants with which one lab found a high remanent polarisation (Y, La, Sr, Ba, Nd, Sm and Er) favour polar over monoclinic HfO2, at 6.25%, more than those with a low one (Al, Ga, In, Mg, Co and Ni): 42 of 42 pairs go the right way. This met our marks. The order within either group wasn't tested.", "Which way HfO2's phases move with more Y, Sr, Ba, Mg or Ce, against experiment: 5 of 6 go the right way. This met our marks. The wrong one is Mg's.", "Other dopants weren't checked, nor the effects of vacancies or strain.", "VASP's r²SCAN+rVV10 differs by 6% on 23 energies (of 36 meV per formula unit on average).", "In undoped crystals, on 33 energies (of 47 meV per formula unit on average), the differences from the RPA are 6% for r²SCAN+rVV10, 33% for r²SCAN, 13% for PBEsol, 35% for LDA and 50% for HSE06.", "A doped cell's stress-free phases are searched twice, the second time harder. So a lower form may remain.", "Another quasi-random arrangement of the dopants changed 84 energies between phases by 24% on average, and 28 meV per formula unit at most."], "doubts": ["Some of these results are doubtful; see the notes after them."], "energy_over_the_polar_phase_meV_per_formula_unit": {"monoclinic (P2₁/c)": {"r²SCAN+rVV10": -47.9, "r²SCAN": -62.8, "PBEsol": -59.6, "LDA": -48.1, "HSE06": -75.5, "methods_agree_on_the_sign": "yes"}, "antipolar orthorhombic (Pbca)": {"r²SCAN+rVV10": 25.9, "r²SCAN": 33.3, "PBEsol": 28.0, "LDA": 23.6, "HSE06": 38.7, "methods_agree_on_the_sign": "yes"}, "tetragonal (P4₂/nmc)": {"r²SCAN+rVV10": -90.4, "r²SCAN": -86.6, "PBEsol": -83.7, "LDA": -92.6, "HSE06": -88.0, "methods_agree_on_the_sign": "yes"}}, "lowest_of_these": {"r²SCAN+rVV10": "tetragonal", "r²SCAN": "tetragonal", "PBEsol": "tetragonal", "LDA": "tetragonal", "HSE06": "tetragonal"}, "r²SCAN+rVV10_over_the_polar_phase_in_two_other_quasi_random_arrangements_searched_once_meV_per_formula_unit": ["no polar phase was found", "no polar phase was found"], "changes": {"from": "Hf0.5Zr0.5O2, stress-free", "the monoclinic (P2₁/c) phase's energy over the polar phase's, in meV per formula unit": {"r²SCAN+rVV10": -9.0, "r²SCAN": -7.1, "PBEsol": -3.2, "LDA": -3.9, "HSE06": -9.9, "methods_agree_on_the_sign": "yes"}, "the antipolar orthorhombic (Pbca) phase's energy over the polar phase's, in meV per formula unit": {"r²SCAN+rVV10": 42.7, "r²SCAN": 46.3, "PBEsol": 42.0, "LDA": 39.5, "HSE06": 49.2, "methods_agree_on_the_sign": "yes"}, "the tetragonal (P4₂/nmc) phase's energy over the polar phase's, in meV per formula unit": {"r²SCAN+rVV10": -144.3, "r²SCAN": -143.0, "PBEsol": -134.2, "LDA": -131.8, "HSE06": -142.2, "methods_agree_on_the_sign": "yes"}, "the polar phase's gap, in eV": {"r²SCAN+rVV10": -0.28, "r²SCAN": -0.31, "PBEsol": -0.24, "LDA": -0.26, "HSE06": -0.27, "methods_agree_on_the_sign": "yes"}, "the polar phase's last filled and first empty levels, in eV": {"HSE06": [0.17, -0.11]}}, "phases": {"polar orthorhombic (Pca2₁)": {"search": "PET-MAD relaxed 59 starts, of which 32 kept this phase, and r²SCAN+rVV10 refined 3.", "r²SCAN+rVV10": {"a_b_c_A": [5.266, 5.016, 5.079], "volume_per_cation_site_A3": 33.54, "by_element": {"Ga": {"coordination": 4.6, "bond_A": 1.931, "bader_charge_e": 1.99}, "Hf": {"coordination": 6.4, "bond_A": 2.117, "bader_charge_e": 2.73}, "Zr": {"coordination": 6.4, "bond_A": 2.133, "bader_charge_e": 2.69}, "P": {"coordination": 4.0, "bond_A": 1.561, "bader_charge_e": 3.85}, "O": {"coordination": 2.9, "bond_A": 2.038, "bader_charge_e": -1.37}}, "mean_anion_shifts_from_fluorite_A": {"tetragonal_along_a": 0.375, "polar_along_c": 0.203, "antipolar_along_c": 0.315}, "rms_shift_from_the_pure_phase_A": 0.31}, "r²SCAN": {"a_b_c_A": [5.289, 5.031, 5.093]}, "PBEsol": {"a_b_c_A": [5.259, 5.012, 5.073]}, "LDA": {"a_b_c_A": [5.209, 4.972, 5.03]}, "gap_eV": {"r²SCAN+rVV10": 4.3, "r²SCAN": 4.27, "PBEsol": 3.79, "LDA": 3.79, "HSE06": 5.45}}, "monoclinic (P2₁/c)": {"search": "PET-MAD relaxed 67 starts, of which 67 kept this phase, and r²SCAN+rVV10 refined 2.", "r²SCAN+rVV10": {"a_b_c_A": [5.347, 5.143, 5.089], "angles_deg": [90.0, 90.0, 98.2], "volume_per_cation_site_A3": 34.63, "by_element": {"Ga": {"coordination": 4.9, "bond_A": 1.954, "bader_charge_e": 2.02}, "Hf": {"coordination": 6.4, "bond_A": 2.115, "bader_charge_e": 2.73}, "Zr": {"coordination": 6.3, "bond_A": 2.124, "bader_charge_e": 2.68}, "P": {"coordination": 4.0, "bond_A": 1.552, "bader_charge_e": 3.87}, "O": {"coordination": 2.9, "bond_A": 2.036, "bader_charge_e": -1.37}}}, "r²SCAN": {"a_b_c_A": [5.364, 5.158, 5.1], "angles_deg": [90.0, 90.0, 98.2]}, "PBEsol": {"a_b_c_A": [5.333, 5.14, 5.101], "angles_deg": [90.0, 90.0, 98.7]}, "LDA": {"a_b_c_A": [5.281, 5.095, 5.065], "angles_deg": [90.0, 90.0, 98.8]}, "gap_eV": {"r²SCAN+rVV10": 4.16, "r²SCAN": 4.17, "PBEsol": 3.66, "LDA": 3.63, "HSE06": 5.3}, "last_filled_and_first_empty_levels'_shifts_from_the_polar_phase_eV": {"HSE06": [0.06, -0.09]}}, "antipolar orthorhombic (Pbca)": {"search": "PET-MAD relaxed 51 starts, of which 51 kept this phase, and r²SCAN+rVV10 refined 2.", "r²SCAN+rVV10": {"a_b_c_A": [5.179, 5.026, 5.079], "volume_per_cation_site_A3": 33.05, "by_element": {"Ga": {"coordination": 5.2, "bond_A": 1.996, "bader_charge_e": 2.01}, "Hf": {"coordination": 6.6, "bond_A": 2.125, "bader_charge_e": 2.73}, "Zr": {"coordination": 6.5, "bond_A": 2.137, "bader_charge_e": 2.69}, "P": {"coordination": 4.0, "bond_A": 1.561, "bader_charge_e": 3.84}, "O": {"coordination": 3.0, "bond_A": 2.046, "bader_charge_e": -1.37}}}, "r²SCAN": {"a_b_c_A": [5.191, 5.043, 5.093]}, "PBEsol": {"a_b_c_A": [5.174, 5.022, 5.075]}, "LDA": {"a_b_c_A": [5.132, 4.977, 5.031]}, "gap_eV": {"r²SCAN+rVV10": 3.92, "r²SCAN": 3.94, "PBEsol": 3.41, "LDA": 3.39, "HSE06": 5.06}, "last_filled_and_first_empty_levels'_shifts_from_the_polar_phase_eV": {"HSE06": [0.16, -0.22]}}, "tetragonal (P4₂/nmc)": {"search": "PET-MAD relaxed 51 starts, of which 51 kept this phase, and r²SCAN+rVV10 refined 2.", "r²SCAN+rVV10": {"a_b_c_A": [5.2, 5.071, 5.042], "volume_per_cation_site_A3": 33.24, "by_element": {"Ga": {"coordination": 4.9, "bond_A": 1.934, "bader_charge_e": 2.01}, "Hf": {"coordination": 6.3, "bond_A": 2.117, "bader_charge_e": 2.73}, "Zr": {"coordination": 6.6, "bond_A": 2.142, "bader_charge_e": 2.7}, "P": {"coordination": 4.0, "bond_A": 1.56, "bader_charge_e": 3.87}, "O": {"coordination": 3.0, "bond_A": 2.043, "bader_charge_e": -1.37}}, "rms_shift_from_the_pure_phase_A": 0.36, "share_of_Hf_and_Zr_with_eight_bonds_of_those_that_vacancies_allow": 0.43}, "r²SCAN": {"a_b_c_A": [5.219, 5.083, 5.054]}, "PBEsol": {"a_b_c_A": [5.19, 5.069, 5.039]}, "LDA": {"a_b_c_A": [5.136, 5.028, 4.998]}, "gap_eV": {"r²SCAN+rVV10": 4.62, "r²SCAN": 4.63, "PBEsol": 4.09, "LDA": 4.08, "HSE06": 5.79}, "last_filled_and_first_empty_levels'_shifts_from_the_polar_phase_eV": {"HSE06": [-0.19, 0.15]}}, "non-polar orthorhombic (Pbcn)": {"search": "PET-MAD relaxed 27 starts, of which 0 kept this phase, and r²SCAN+rVV10 refined 2.", "not_found": "In r²SCAN+rVV10 it relaxed to a structure nearer to the tetragonal phase. It ended 0.36 Å rms from the pure tetragonal phase, with 2 atoms over 0.7 Å from its sites, and 16% of the way to the antipolar phase. That end lies at -90.4 meV per formula unit from the polar phase."}}, "r²SCAN+rVV10_structure_of_the_polar_phase": {"cell_A": [[10.532, 0.0, 0.0], [0.0, 10.032, 0.0], [0.0, 0.0, 10.157]], "fractional_positions": {"Ga": "0.0280 0.0006 0.0126; 0.5038 0.4858 0.5486", "Hf": "0.0216 0.0028 0.4955; 0.9833 0.2371 0.7438; 0.0052 0.5093 0.4965; 0.9891 0.7446 0.2485; 0.2714 0.2284 0.5107; 0.2591 0.7173 0.4812; 0.5095 0.2701 0.2706; 0.4783 0.2317 0.7533; 0.5073 0.5202 0.9702; 0.4884 0.7437 0.2309; 0.7371 0.0102 0.7484; 0.7713 0.2549 0.9902; 0.7654 0.2361 0.4884; 0.7783 0.7666 0.0004", "Zr": "0.9882 0.2369 0.2453; 0.0122 0.5119 0.0035; 0.9789 0.7471 0.7470; 0.2413 0.0128 0.2512; 0.2259 0.0044 0.7601; 0.2661 0.2448 0.0004; 0.2278 0.5077 0.7405; 0.2577 0.7322 0.0010; 0.5171 0.0286 0.0112; 0.5109 0.9947 0.4923; 0.7390 0.0115 0.2447; 0.7285 0.5170 0.2264; 0.7391 0.5044 0.7380; 0.7605 0.7319 0.4862", "P": "0.2334 0.4550 0.2869; 0.4764 0.7997 0.7753", "O": "0.1451 0.1595 0.1355; 0.1216 0.1458 0.3823; 0.1344 0.1412 0.6304; 0.1055 0.1353 0.8807; 0.1045 0.4365 0.2096; 0.1915 0.4039 0.4271; 0.0658 0.4035 0.6643; 0.1722 0.4038 0.9394; 0.1194 0.6685 0.1141; 0.0981 0.6487 0.3849; 0.1311 0.6498 0.6236; 0.0984 0.6334 0.8679; 0.0691 0.9232 0.1865; 0.1895 0.9048 0.4304; 0.0748 0.9056 0.6715; 0.1831 0.9057 0.9298; 0.3984 0.1338 0.1357; 0.3726 0.1057 0.3824; 0.3799 0.0882 0.6301; 0.3621 0.1053 0.8816; 0.3217 0.3567 0.2151; 0.4429 0.3400 0.4529; 0.3113 0.3263 0.6884; 0.4278 0.3414 0.9312; 0.4021 0.6268 0.0988; 0.3101 0.5836 0.3183; 0.3576 0.5746 0.5875; 0.3426 0.5946 0.8723; 0.3263 0.8578 0.1620; 0.4276 0.8186 0.4176; 0.3456 0.8111 0.7011; 0.4400 0.8552 0.9138; 0.6498 0.1571 0.1282; 0.6151 0.1289 0.3747; 0.6304 0.1339 0.6227; 0.6103 0.1534 0.8793; 0.5662 0.4184 0.1513; 0.6784 0.3703 0.3690; 0.5610 0.4029 0.7030; 0.6829 0.4269 0.9209; 0.6372 0.6529 0.0817; 0.6252 0.6531 0.3374; 0.6474 0.5918 0.5773; 0.5578 0.6746 0.8063; 0.5732 0.9132 0.1735; 0.6778 0.9051 0.4287; 0.5597 0.8972 0.6925; 0.6824 0.9219 0.9283; 0.8963 0.1096 0.1050; 0.8711 0.1084 0.3623; 0.8866 0.1019 0.6136; 0.8487 0.1314 0.8548; 0.8559 0.3610 0.1496; 0.9329 0.3390 0.4196; 0.8143 0.3430 0.6547; 0.9256 0.3625 0.8987; 0.8848 0.6174 0.1205; 0.8625 0.5985 0.3676; 0.8867 0.6087 0.6207; 0.8452 0.6292 0.8679; 0.8230 0.8455 0.1800; 0.9291 0.8442 0.4259; 0.8091 0.8408 0.6729; 0.9364 0.8663 0.9216"}}, "notes_on_the_results": {"doubts": ["The cell that is listed as tetragonal is so only on average. It has distorted with the cell's own period, and only 43% of the Hf and Zr that could have eight bonds keep them. An undistorted tetragonal phase would lie higher."]}, "run_times": ["one phase's search with PET-MAD, and its r²SCAN+rVV10 relaxations in our DFT code, 20 runs (96 atoms): 125 to 1,288 s each on 8 vCPUs (AMD EPYC, AMD EPYC 9755, Intel Xeon).", "tighter r²SCAN+rVV10 relaxations of the phases in our DFT code, 10 runs (96 atoms): 56 to 142 s each on 8 vCPUs (AMD EPYC 9755).", "r²SCAN+rVV10 single points in our DFT code, with a search for lower electronic states and Bader charges (96 atoms): 2,049 s on 8 vCPUs (AMD EPYC 9755).", "the phases, bands and saddle relaxed again in r²SCAN, in our DFT code, with steps from PET-MAD (96 atoms): 554 s on 8 vCPUs (AMD EPYC 9755).", "tighter r²SCAN relaxations of the phases in our DFT code (96 atoms): 333 s on 8 vCPUs (AMD EPYC 9755).", "r²SCAN single points in our DFT code, with a search for lower electronic states (96 atoms): 362 s on 8 vCPUs (AMD EPYC 9755).", "the phases, bands and saddle relaxed again in PBEsol, in our DFT code, with steps from PET-MAD (96 atoms): 200 s on 8 vCPUs (AMD EPYC 9755).", "tighter PBEsol relaxations of the phases in our DFT code (96 atoms): 218 s on 8 vCPUs (AMD EPYC 9755).", "PBEsol single points in our DFT code, with a search for lower electronic states (96 atoms): 105 s on 8 vCPUs (AMD EPYC 9755).", "the phases, bands and saddle relaxed again in LDA, in our DFT code, with steps from PET-MAD (96 atoms): 266 s on 8 vCPUs (AMD EPYC 9755).", "tighter LDA relaxations of the phases in our DFT code (96 atoms): 188 s on 8 vCPUs (AMD EPYC 9755).", "LDA single points in our DFT code, with a search for lower electronic states (96 atoms): 100 s on 8 vCPUs (AMD EPYC 9755).", "HSE06 single points in our DFT code, with a search for lower electronic states (96 atoms): 43 s on one H100."]}